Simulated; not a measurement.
{"formula": "YPdGa", "space_group": "Pnma", "property": "Bader charges", "method": {"name": "r²SCAN, with Bader's analysis of the density", "program": "our DFT code", "known_error": "In our tests on over 100 crystals, our DFT code's and VASP's mean charges of an element differed by 0.01 e in the median, and by about 0.3 e at most, in perchlorates, where our DFT code's match a calculation with all the electrons."}, "notes": ["A Bader charge is not an oxidation state: in a salt it's usually smaller, and in an alloy it also counts how the atoms share the space.", "Our own script averages the atoms' charges, and gives any maximum of the density on a bond between two like atoms of a non-metal or metalloid to those atoms.", "Electrons between the atoms, as in an electride, count as an atom's unless the density has a maximum there."], "caution": "The crystal's structure or ground state is in some doubt; see the notes after the results.", "structure": {"cell": {"a": 6.985, "b": 4.459, "c": 7.551}, "sites": [["Y", "4c", 0.0147, 0.25, 0.202], ["Pd", "4c", 0.2889, 0.25, 0.9086], ["Ga", "4c", 0.1829, 0.25, 0.5797]], "relaxed_in": "r²SCAN", "starting_structure": "a calculated one from the Materials Project"}, "values": {"mean_charges_e": {"Y": 1.7, "Pd": -1.39, "Ga": -0.31}, "mean_basin_volumes_Å3": {"Y": 15.6, "Pd": 24.4, "Ga": 18.8}}, "ground_state": {"method": "r²SCAN", "program": "our DFT code", "energy_above_hull_meV_per_atom": 0, "magnetic_order": "none"}, "notes_on_the_results": {"notes": ["The remaining notes are on the crystal's structure and ground state.", "Learned potentials relaxed some other structures of this formula and put them higher, and DFT didn't calculate them, so one may still be lower."]}, "run_times": {"this_property": ["Our DFT code, r²SCAN single point with Bader charges (12 atoms, 400 k-points): 9 s on 16 vCPUs (AMD EPYC)."]}}